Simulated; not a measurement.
{"property": "XPS core-level shifts at a defect", "host": "zinc-blende ZnSe", "formula": "ZnSe", "space_group": "F-43m", "defect": "an interstitial H", "symbol": "H_i(+1)", "charge": 1, "series": ["Core-level shifts of the host's atoms around an interstitial guest in zinc-blende ZnSe"], "method": "Every value is calculated by DFT, and not measured, in the plane-wave PAW program VASP 6.6.1. The cell has 216 sites, on a lattice from r²SCAN in our DFT code, with one mean-value k-point, a cutoff of 320 eV, a finer grid for the density than usual and the PAW files H, Se_GW and Zn. The start is the lowest state of this charge in an earlier search of many sites, shapes and spins, in r²SCAN and HSE06. Its relaxation is in the meta-GGA r²SCAN, as a closed shell. That state's bonds, charges and core levels are used to choose at most three atoms, within 5.5 Å of the defect. On that structure, r²SCAN, the screened hybrid HSE06 and the GGA PBEsol give each one's binding energy as the difference of two total energies (ΔSCF), without and with a whole core hole. Its electron leaves the cell, the valence electrons relax, and the atoms and the other core electrons are held. The hole has no spin, and there is no spin–orbit coupling. Such an energy holds a constant of the PAW file, so only its shift is given, from a reference in the same supercell. Our own code aligns each cell with the perfect one by its far atoms' core levels, and takes out the potential of a charged defect's images, as Kumagai and Oba's point charges (Phys. Rev. B 89, 195205) in the crystal's calculated static permittivity. Bader charges are from critic2, with the smooth valence density summed in the whole density's basins, so they can differ from all-electron ones. The warm-ups start from neutral atoms' density, which in a charged cell draws a harmless warning from VASP's mixer (BRMIX).", "definitions": "A positive shift is to a higher binding energy. It's that between two peaks of one sample, with one Fermi level, in the limit of few defects. A defect that moves the Fermi level also moves all the peaks together, which isn't counted. A charged defect's own potential is counted, with no screening by free carriers or by a nearby defect of the other sign. The initial-state part is from the Kohn–Sham core level in the ground state, and the screening part is the rest, which is negative where the electrons screen the hole better than at the reference. The final state is the one that an SCF with a closed shell reached, and there are no satellites, widths or intensities. Few atoms lie beside a dilute defect, so a shift doesn't show that its peak could be seen. A small v is a vacancy.", "lab_check": "This method missed its lab check, whose mark was a mean miss of 25%. On 36 shifts of a host's atom with one or two known bonds changed, r²SCAN's mean miss was 0.63 eV, or 56% of the measured shifts' mean size (59% in HSE06 and 52% in PBEsol). Of the 34 that were measured at 0.3 eV or more, it gave 33 the right sign and 1 almost no shift, but it gave the smaller shift of Si–H in silicon the wrong sign. All are lines of O, C, Si, Ge or As, so no metal's line was checked, and none was measured at a lone defect in a bulk crystal. They are of the same bond at a surface, at an interface or in a film, where its strain, screening and charge differ. Our shift was too large in 13 of the 14 where our defect was charged (mostly O–H), and too small in 15 of the 22 where it was neutral. On 6 shifts between two forms of a guest, mostly in heavily doped or implanted samples, r²SCAN's mean miss was 2.55 eV (89%), with every sign right. Most of that miss is from two shifts in SiO₂ between forms of opposite charge, which it made about 2.5 times too large.", "known_error": "In our tests in r²SCAN, a cell about twice as large moved 35 shifts at 16 charged defects by a mean 0.02 eV (1.5% of their mean size) and at most 0.08, and 12 shifts at 6 neutral ones by a mean 0.04 eV (6%) and at most 0.15, at a deep defect in silicon. A cutoff of 600 eV with harder PAW files for the light elements moved 20 shifts by a mean 0.01 eV (0.7%). Like atoms' core levels in the perfect cells differ by up to 0.04 eV, and mostly by under 0.01, so a shift of under 0.1 eV means little. Searching 61 defects again, with three times the random moves, found a lower state at 7 of their 183 stable charges (4%).", "notes": ["H has no core level."], "lines": [{"line": "Se 3d", "atom": "Se2", "which": "an Se that is bonded to H, and is on or near a site of its own, 1.5 Å from the nearest part of the defect", "neighbours_in_r²SCAN": "1 H at 1.48 Å and 3 Zn at 2.53 Å", "Bader_charge_in_r²SCAN_e": -0.3, "against": "the line of Se in the perfect crystal", "shift_eV": {"r²SCAN": 1.45, "HSE06": 1.51, "PBEsol": 1.27}, "agreement_between_methods": "The three methods agree on the sign. They span 0.24 eV, or 17% of their mean size.", "parts_in_r²SCAN_eV": {"initial_state": 1.26, "screening": 0.19}, "alignment_and_images_included_in_r²SCAN_eV": 0.25, "reference_sites_in_r²SCAN": [{"neighbours": "4 Zn at 2.45 Å", "Bader_charge_e": -0.8}]}, {"line": "Zn 2p", "atom": "Zn3", "which": "the Zn whose bonds the defect changes most, or one of several such, which is on or near a site of its own, 2.1 Å from the nearest part of the defect", "neighbours_in_r²SCAN": "3 Se at 2.37 Å", "Bader_charge_in_r²SCAN_e": 0.76, "against": "the line of Zn in the perfect crystal", "shift_eV": {"r²SCAN": 0.96, "HSE06": 0.98, "PBEsol": 0.88}, "agreement_between_methods": "The three methods agree on the sign. They span 0.10 eV, or 11% of their mean size.", "parts_in_r²SCAN_eV": {"initial_state": 1.02, "screening": -0.06}, "alignment_and_images_included_in_r²SCAN_eV": 0.25, "reference_sites_in_r²SCAN": [{"neighbours": "4 Se at 2.45 Å", "Bader_charge_e": 0.8}]}], "structure_in_r²SCAN": {"shape": "One H lies between the sites, with 1 Se at 1.48 Å. Of the host's other atoms, these have drawn apart: Zn–Se from 2.45 to 3.59 Å.", "largest_force_eV_per_Å": 0.03, "triplet_above_the_closed_shell_at_this_structure_and_k_point_eV": 2.4, "nearest_and_most_shifted_atoms": {"columns": "atom, x, y and z (Å from the defect's middle), Bader charge (e), and initial-state shift (eV; Se 3d and Zn 2p) from its own site in the perfect crystal, or for one of the defect's own atoms from its reference", "rows": ["H1 0.000 0.000 0.000 -0.12 –", "Se2 0.858 0.854 0.846 -0.30 +1.26", "Zn3 -1.213 -1.218 -1.230 +0.76 +1.02", "Zn4 -0.869 2.162 2.154 +0.80 +0.48", "Zn5 2.166 -0.873 2.153 +0.80 +0.48", "Zn6 2.164 2.159 -0.880 +0.80 +0.48", "Se7 -2.247 -2.251 0.642 -0.79 +0.51", "Se8 -2.248 0.652 -2.262 -0.79 +0.51", "Se9 0.657 -2.252 -2.262 -0.79 +0.51", "Se10 -2.210 0.619 3.459 -0.80 +0.35", "Se11 0.624 -2.214 3.458 -0.79 +0.35", "Se12 -2.209 3.468 0.611 -0.80 +0.35", "Se13 3.473 -2.214 0.611 -0.80 +0.35", "Se14 0.625 3.468 -2.224 -0.79 +0.35", "Se15 3.472 0.620 -2.224 -0.79 +0.35", "Zn16 -3.658 -0.765 2.040 +0.80 +0.35"]}, "primitive_cell_Å": ["2.8333 -2.8333 0.0000", "-2.8333 0.0000 -2.8333", "2.8333 2.8333 0.0000"], "supercell_matrix": [[-3, 0, 3], [-3, 0, -3], [-3, -6, -3]], "nearest_image_Å": 17}, "run_times": ["r²SCAN relaxation in VASP, with core levels and a triplet's single point (217 atoms): 2,435 s on 16 vCPUs (AMD EPYC).", "r²SCAN relaxation of the perfect cell in VASP, with core levels (216 atoms): 1,270 s on 16 vCPUs (AMD EPYC).", "r²SCAN single point in VASP, and its Bader charges in critic2, 2 runs (216 to 217 atoms): 962 to 1,305 s each on 16 vCPUs (AMD EPYC).", "r²SCAN single points without a core hole and with each, in VASP, from a semilocal warm-up, 3 runs (216 to 217 atoms): 1,303 to 2,722 s each on 16 vCPUs (AMD EPYC, Intel Xeon).", "HSE06 single point without a core hole, in VASP, from a semilocal warm-up, 2 runs (216 to 217 atoms): 4,081 to 6,090 s each on 16 vCPUs (AMD EPYC, Intel Xeon).", "HSE06 single point with a core hole, in VASP, from a semilocal warm-up, 4 runs (216 to 217 atoms): 5,698 to 8,101 s each on 16 vCPUs (AMD EPYC, Intel Xeon).", "PBEsol single points without a core hole and with each, in VASP, from a semilocal warm-up, 3 runs (216 to 217 atoms): 960 to 1,287 s each on 16 vCPUs (AMD EPYC, Intel Xeon).", "PBEsol single point without a core hole, in VASP, from a semilocal warm-up (216 atoms): 450 s on 16 vCPUs (AMD EPYC)."]}